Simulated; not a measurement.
{"material": "monolayer α-In₂Se₃ (tetrahedral In down) on Re(0001)", "family": "contacts to monolayer semiconductors", "design": {"channel": "tetra-down-In2Se3", "contact": "Re", "face": null}, "system": "monolayer α-In₂Se₃ (tetrahedral In down) on Re(0001)", "channel": "α-In₂Se₃ (tetrahedral In down)", "contact": "Re", "contact_structure": "hcp", "contact_face": "(0001)", "method": "One unstrained sheet on a slab of the contact, relaxed in r²SCAN+rVV10 by our DFT code, with 0.1 eV of Gaussian smearing, from a structure that the learned potential PET-MAD had chosen and relaxed. The free sheet's HSE06 band edges, with spin–orbit shifts from r²SCAN in VASP, are placed by the electrostatic potential at the sheet's innermost atoms. The values are the cells' weighted mean.", "check_against_measurements": {"summary": "Against published spectra of 18 monolayers on clean conductors (such as those of Bruix et al.), hole barriers were 0.20 eV off (root mean square, and 0.64 at worst), and the change from one channel to another 0.13 eV off, while three monolayer transistors' electron barriers (Xing et al. and Liu et al.) were 0.16 to 0.63 eV under the calculated ones. The change from one contact to another is much less sure: in those spectra it was 0.23 eV off, no better than predicting no change (0.20), and in devices, mostly of thicker flakes that were calculated as one sheet, it was 0.34 eV off against 0.42, a gain that rests on one laboratory's series, with only 5 of 14 large calculated changes measured at half their size or more. One more measured contact gave no result, as its relaxation didn't settle. A later comparison, with one spectrum each of MoSSe, WSSe, PtTe₂, phosphorene, arsenene and PbI₂ (such as that of Sakano et al.), was worse: their hole barriers were 0.38 eV off (0.73 for phosphorene), and a change of channel 0.41 eV, against 0.73 for predicting none. Beyond those, only the dichalcogenides of Mo and W, PtSe₂, InSe and GaSe were compared. The other properties, the metallic compounds and most of the other contacts weren't.", "properties": {"electron barrier": {"bar": "missed, with an error of 0.23 eV in a change of contact in spectra, against 0.20 for predicting no change, though it met the bar in devices and, over all the spectra, for a change of channel", "least_change_taken_as_resolved": "0.45 eV"}, "hole barrier": {"bar": "missed, with an error of 0.23 eV in a change of contact in spectra, against 0.20 for predicting no change, though it met the bar in devices and, over all the spectra, for a change of channel", "least_change_taken_as_resolved": "0.45 eV"}}, "failed": {"a barrier's change between two contacts, against spectra": "an error in a change of 0.23 eV, against a bar of 0.40 and 0.20 for predicting no change, though it beat that against devices"}}, "limits": "This is an ideal, clean and static contact to an undoped sheet, unlike a metal that is evaporated straight onto one. The free sheet's edges are moved rigidly, which leaves out the contact's screening of the gap and the mixing of their states. Barriers read from transistors can be far lower. Only pure Fe, Co and Ni have spin, and no charge density wave is looked for, though a contact's free top layer can relax into one. The sheet can shift one thin slab's work function by up to about 0.3 eV.", "notes": ["its edges are moved with the potential at its middle, so once carriers enter a band that lies on one side, the barriers can be off by about 0.3 eV"], "caution": "Some of these results are doubtful; see the notes after them.", "definitions": "The electron barrier is the sheet's conduction edge less the Fermi level, and the hole barrier the Fermi level less its valence edge. The spacing is between the two facing planes of atoms. The work of separation parts the two without letting either relax.", "free_sheet": {"structure": "α", "lattice_A": [4.028, 4.028], "ionisation_energy_eV": 5.498, "electron_affinity_eV": 3.96}, "values": {"electron_barrier_eV": -0.014, "hole_barrier_eV": 1.552, "work_function_of_slab_underside_eV": 5.231, "vacuum_level_change_on_adding_sheet_eV": 0.064, "rigid_work_of_separation_J_per_m2": 2.744, "spacing_between_outer_planes_A": 2.231}, "cells": [{"contact_thickness": "4 planes", "contact_strains": [-0.0241, -0.0241], "area_A2": 56.2, "weight": 0.5, "values": {"electron_barrier_eV": -0.023, "hole_barrier_eV": 1.56, "work_function_of_slab_underside_eV": 5.242, "vacuum_level_change_on_adding_sheet_eV": 0.037, "rigid_work_of_separation_J_per_m2": 2.904, "spacing_between_outer_planes_A": 2.235}, "largest_force_eV_per_A": 0.026, "structure_from_learned_potential": {"cell_A": [[8.056, 0.0, 0.0], [-4.028, 6.976, 0.0], [0.0, 0.0, 29.654]], "symbols": ["Se", "In", "Se", "In", "Se", "Se", "In", "Se", "In", "Se", "Se", "In", "Se", "In", "Se", "Se", "In", "Se", "In", "Se", "Re", "Re", "Re", "Re", "Re", "Re", "Re", "Re", "Re", "Re", "Re", "Re", "Re", "Re", "Re", "Re", "Re", "Re", "Re", "Re", "Re", "Re", "Re", "Re", "Re", "Re", "Re", "Re", "Re", "Re", "Re", "Re", "Re", "Re", "Re", "Re"], "positions_A": [[4.02, 2.608, 16.221], [4.032, 4.866, 17.862], [4.03, 7.278, 19.401], [6.032, 6.112, 21.264], [4.037, 4.879, 22.547], [2.397, 6.184, 15.706], [2.072, 8.486, 17.644], [2.095, 10.832, 19.341], [4.035, 9.591, 21.358], [2.052, 8.401, 22.654], [8.055, 2.949, 15.719], [8.061, 5.168, 17.617], [8.055, 7.483, 19.442], [10.091, 6.109, 21.276], [8.059, 4.974, 22.572], [5.658, 6.193, 15.703], [5.982, 8.488, 17.663], [5.964, 10.833, 19.34], [8.065, 9.496, 21.358], [6.02, 8.401, 22.651], [5.322, 0.022, 13.64], [4.027, 2.343, 13.78], [2.734, 0.022, 13.635], [2.677, 4.644, 13.636], [1.338, 2.326, 13.635], [-0.002, -0.0, 13.855], [-0.002, 4.625, 13.632], [6.713, 2.325, 13.637], [5.374, 4.646, 13.638], [0.0, 6.201, 11.482], [2.685, 1.55, 11.482], [-2.685, 6.201, 11.482], [1.343, 3.876, 11.482], [0.0, 1.55, 11.482], [2.685, 6.201, 11.482], [-1.343, 3.876, 11.482], [5.37, 1.55, 11.482], [4.028, 3.876, 11.482], [5.37, 0.0, 9.181], [4.028, 2.326, 9.181], [2.685, 0.0, 9.181], [2.685, 4.651, 9.181], [1.343, 2.326, 9.181], [0.0, 0.0, 9.181], [0.0, 4.651, 9.181], [6.713, 2.326, 9.181], [5.37, 4.651, 9.181], [0.0, 6.201, 7.0], [2.685, 1.55, 7.0], [-2.685, 6.201, 7.0], [1.343, 3.876, 7.0], [0.0, 1.55, 7.0], [2.685, 6.201, 7.0], [-1.343, 3.876, 7.0], [5.37, 1.55, 7.0], [4.028, 3.876, 7.0]]}, "structure_after_dft": {"cell_A": [[8.056, 0.0, 0.0], [-4.028, 6.976, 0.0], [0.0, 0.0, 29.654]], "symbols": ["Se", "In", "Se", "In", "Se", "Se", "In", "Se", "In", "Se", "Se", "In", "Se", "In", "Se", "Se", "In", "Se", "In", "Se", "Re", "Re", "Re", "Re", "Re", "Re", "Re", "Re", "Re", "Re", "Re", "Re", "Re", "Re", "Re", "Re", "Re", "Re", "Re", "Re", "Re", "Re", "Re", "Re", "Re", "Re", "Re", "Re", "Re", "Re", "Re", "Re", "Re", "Re", "Re", "Re"], "positions_A": [[4.028, 2.339, 16.191], [4.028, 4.63, 17.735], [4.028, 6.993, 19.349], [6.039, 5.853, 21.257], [4.029, 4.667, 22.527], [2.279, 5.97, 15.83], [1.984, 8.175, 17.731], [2.012, 10.48, 19.334], [4.028, 9.33, 21.26], [1.994, 8.184, 22.527], [8.056, 2.019, 15.83], [8.056, 4.67, 17.499], [8.056, 6.989, 19.333], [10.073, 5.852, 21.258], [8.056, 4.684, 22.536], [5.778, 5.971, 15.83], [6.074, 8.174, 17.733], [6.044, 10.48, 19.334], [8.056, 9.342, 21.19], [6.062, 8.185, 22.527], [5.374, 0.001, 13.62], [4.028, 2.327, 13.673], [2.682, 0.001, 13.619], [2.687, 4.656, 13.619], [1.342, 2.322, 13.619], [0.0, 0.002, 14.194], [-0.0, 4.65, 13.587], [6.714, 2.322, 13.619], [5.368, 4.656, 13.619], [0.0, 6.201, 11.515], [2.685, 1.55, 11.515], [-2.685, 6.201, 11.515], [1.343, 3.876, 11.515], [0.0, 1.55, 11.515], [2.685, 6.201, 11.515], [-1.343, 3.876, 11.515], [5.37, 1.55, 11.515], [4.028, 3.876, 11.515], [5.37, 0.0, 9.166], [4.028, 2.326, 9.166], [2.685, 0.0, 9.166], [2.685, 4.651, 9.166], [1.343, 2.326, 9.166], [0.0, 0.0, 9.166], [0.0, 4.651, 9.166], [6.713, 2.326, 9.166], [5.37, 4.651, 9.166], [0.0, 6.201, 7.041], [2.685, 1.55, 7.041], [-2.685, 6.201, 7.041], [1.343, 3.876, 7.041], [0.0, 1.55, 7.041], [2.685, 6.201, 7.041], [-1.343, 3.876, 7.041], [5.37, 1.55, 7.041], [4.028, 3.876, 7.041]]}}, {"contact_thickness": "5 planes", "contact_strains": [-0.0241, -0.0241], "area_A2": 56.2, "weight": 0.5, "values": {"electron_barrier_eV": -0.006, "hole_barrier_eV": 1.543, "work_function_of_slab_underside_eV": 5.22, "vacuum_level_change_on_adding_sheet_eV": 0.092, "rigid_work_of_separation_J_per_m2": 2.585, "spacing_between_outer_planes_A": 2.226}, "largest_force_eV_per_A": 0.01, "structure_from_learned_potential": {"cell_A": [[8.056, 0.0, 0.0], [-4.028, 6.976, 0.0], [0.0, 0.0, 31.912]], "symbols": ["Se", "In", "Se", "In", "Se", "Se", "In", "Se", "In", "Se", "Se", "In", "Se", "In", "Se", "Se", "In", "Se", "In", "Se", "Re", "Re", "Re", "Re", "Re", "Re", "Re", "Re", "Re", "Re", "Re", "Re", "Re", "Re", "Re", "Re", "Re", "Re", "Re", "Re", "Re", "Re", "Re", "Re", "Re", "Re", "Re", "Re", "Re", "Re", "Re", "Re", "Re", "Re", "Re", "Re", "Re", "Re", "Re", "Re", "Re", "Re", "Re", "Re", "Re"], "positions_A": [[4.026, 2.606, 18.49], [4.036, 4.879, 20.126], [4.039, 7.291, 21.661], [6.046, 6.163, 23.539], [4.045, 4.937, 24.811], [2.392, 6.19, 17.977], [2.075, 8.497, 19.919], [2.093, 10.83, 21.618], [4.048, 9.627, 23.622], [2.05, 8.458, 24.912], [8.06, 2.945, 17.988], [8.058, 5.176, 19.883], [8.068, 7.482, 21.711], [10.092, 6.159, 23.551], [8.067, 5.01, 24.839], [5.659, 6.186, 17.967], [5.99, 8.491, 19.93], [5.976, 10.83, 21.609], [8.077, 9.563, 23.59], [6.046, 8.458, 24.909], [5.32, 0.022, 15.905], [4.027, 2.342, 16.049], [2.734, 0.022, 15.901], [2.676, 4.645, 15.902], [1.34, 2.324, 15.9], [-0.003, -0.001, 16.122], [-0.001, 4.624, 15.899], [6.713, 2.325, 15.902], [5.372, 4.644, 15.902], [0.0, 6.201, 13.745], [2.685, 1.55, 13.745], [-2.685, 6.201, 13.745], [1.343, 3.876, 13.745], [0.0, 1.55, 13.745], [2.685, 6.201, 13.745], [-1.343, 3.876, 13.745], [5.37, 1.55, 13.745], [4.028, 3.876, 13.745], [5.37, 0.0, 11.467], [4.028, 2.326, 11.467], [2.685, 0.0, 11.467], [2.685, 4.651, 11.467], [1.343, 2.326, 11.467], [0.0, 0.0, 11.467], [0.0, 4.651, 11.467], [6.713, 2.326, 11.467], [5.37, 4.651, 11.467], [0.0, 6.201, 9.181], [2.685, 1.55, 9.181], [-2.685, 6.201, 9.181], [1.343, 3.876, 9.181], [0.0, 1.55, 9.181], [2.685, 6.201, 9.181], [-1.343, 3.876, 9.181], [5.37, 1.55, 9.181], [4.028, 3.876, 9.181], [5.37, 0.0, 7.0], [4.028, 2.326, 7.0], [2.685, 0.0, 7.0], [2.685, 4.651, 7.0], [1.343, 2.326, 7.0], [0.0, 0.0, 7.0], [0.0, 4.651, 7.0], [6.713, 2.326, 7.0], [5.37, 4.651, 7.0]]}, "structure_after_dft": {"cell_A": [[8.056, 0.0, 0.0], [-4.028, 6.976, 0.0], [0.0, 0.0, 31.912]], "symbols": ["Se", "In", "Se", "In", "Se", "Se", "In", "Se", "In", "Se", "Se", "In", "Se", "In", "Se", "Se", "In", "Se", "In", "Se", "Re", "Re", "Re", "Re", "Re", "Re", "Re", "Re", "Re", "Re", "Re", "Re", "Re", "Re", "Re", "Re", "Re", "Re", "Re", "Re", "Re", "Re", "Re", "Re", "Re", "Re", "Re", "Re", "Re", "Re", "Re", "Re", "Re", "Re", "Re", "Re", "Re", "Re", "Re", "Re", "Re", "Re", "Re", "Re", "Re"], "positions_A": [[4.029, 2.606, 18.469], [4.029, 4.896, 20.06], [4.029, 7.316, 21.607], [6.047, 6.163, 23.495], [4.031, 4.951, 24.748], [2.353, 6.265, 18.093], [2.058, 8.522, 19.936], [2.075, 10.854, 21.553], [4.03, 9.626, 23.549], [2.031, 8.466, 24.838], [8.056, 2.897, 18.052], [8.056, 5.186, 19.862], [8.056, 7.494, 21.656], [10.07, 6.163, 23.496], [8.058, 4.997, 24.785], [5.702, 6.266, 18.093], [6.0, 8.522, 19.937], [5.982, 10.854, 21.552], [8.058, 9.583, 23.524], [6.03, 8.467, 24.838], [5.338, 0.007, 15.902], [4.028, 2.356, 15.979], [2.717, 0.007, 15.902], [2.685, 4.668, 15.903], [1.341, 2.314, 15.902], [-0.0, 0.009, 16.246], [-0.0, 4.622, 15.916], [6.715, 2.314, 15.902], [5.371, 4.668, 15.903], [0.0, 6.201, 13.765], [2.685, 1.55, 13.765], [-2.685, 6.201, 13.765], [1.343, 3.876, 13.765], [0.0, 1.55, 13.765], [2.685, 6.201, 13.765], [-1.343, 3.876, 13.765], [5.37, 1.55, 13.765], [4.028, 3.876, 13.765], [5.37, 0.0, 11.483], [4.028, 2.326, 11.483], [2.685, 0.0, 11.483], [2.685, 4.651, 11.483], [1.343, 2.326, 11.483], [0.0, 0.0, 11.483], [0.0, 4.651, 11.483], [6.713, 2.326, 11.483], [5.37, 4.651, 11.483], [0.0, 6.201, 9.191], [2.685, 1.55, 9.191], [-2.685, 6.201, 9.191], [1.343, 3.876, 9.191], [0.0, 1.55, 9.191], [2.685, 6.201, 9.191], [-1.343, 3.876, 9.191], [5.37, 1.55, 9.191], [4.028, 3.876, 9.191], [5.37, 0.0, 7.034], [4.028, 2.326, 7.034], [2.685, 0.0, 7.034], [2.685, 4.651, 7.034], [1.343, 2.326, 7.034], [0.0, 0.0, 7.034], [0.0, 4.651, 7.034], [6.713, 2.326, 7.034], [5.37, 4.651, 7.034]]}}], "notes_on_the_results": {"notes": ["in the first cell, the contact's top atoms have rearranged, by up to 0.51 Å over the learned potential's relaxation and DFT's, while the slab's underside was held flat, so the barriers and the step in the vacuum level include any change that this makes in the contact", "the sheet is polar, so its ionisation energy and affinity are those of the side that faces the contact; on the free sheet's far side the vacuum level differs from that side's by +1.36 eV, in r²SCAN", "in the slab's own method the sheet's conduction edge lies at −0.18 eV from the Fermi level, so with 0.1 eV of smearing electrons enter that band and hold the Fermi level there; the electron barrier uses HSE06's edge with its spin–orbit shift, which lies at +0.17 eV from that one", "a bond in the sheet has changed by over 10%, so the barriers only say where the free sheet's edges would lie"]}, "run_times": ["starting structure from the learned potential PET-MAD, 2 runs (56 to 65 atoms): 119 to 138 s each on 16 vCPUs (AMD EPYC).", "r²SCAN+rVV10 relaxation in our DFT code, 2 runs (56 to 65 atoms): 773 to 919 s each on 16 vCPUs (AMD EPYC, Intel Xeon).", "r²SCAN+rVV10 single point in our DFT code, 2 runs (56 to 65 atoms): 262 to 308 s each on 16 vCPUs (AMD EPYC).", "r²SCAN+rVV10 single points on the whole and its two parts in our DFT code, 2 runs (56 to 65 atoms): 149 to 382 s each on 16 vCPUs (AMD EPYC, Intel Xeon)."]}